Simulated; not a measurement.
{"formula": "KSb", "space_group": "P2_1/c", "property": "the gap in a hybrid made for molecules, with unscreened exchange at long range", "method": {"name": "a long-range corrected hybrid, starting from the crystal as relaxed in r²SCAN+rVV10", "program": "dft", "settings": {"hybrid": "LC-wPBE"}, "run_in": "LC-ωPBE", "as_run": ["The DFT code calculated the crystal as relaxed in r²SCAN+rVV10, with no atom moved, in LC-ωPBE, which has no exact exchange at short range and 100% at long range, on PBE."], "in_general": "CAM-B3LYP (Yanai et al., 2004) and LC-ωPBE (Vydrov and Scuseria, 2006) lack a crystal's screening. Spin–orbit coupling and zero-point motion are left out. Allowing for those, in our tests CAM-B3LYP's gaps were 1 to 3 eV too wide in semiconductors and main-group oxides, and LC-ωPBE's 4 to 5, reaching 5 and 7 with partly filled d shells. CAM-B3LYP was within about 1 eV in alkali halides and alkaline-earth fluorides. The DFT code gives the levels and the moments. Our own scripts find the band edges, taking levels between the k-mesh's points from a like hybrid of shorter range."}, "notes": ["The DFT code calculated the crystal as relaxed in r²SCAN+rVV10, with no atom moved, in LC-ωPBE, which has no exact exchange at short range and 100% at long range, on PBE."], "structure": {"cell": {"a": 7.149, "b": 6.932, "c": 13.352, "beta": 115.02}, "sites": [["K", "4e", 0.2205, 0.0992, 0.3313], ["K", "4e", 0.2403, 0.6675, 0.5325], ["Sb", "4e", 0.3175, 0.1677, 0.6217], ["Sb", "4e", 0.3207, 0.5995, 0.2869]], "relaxed_in": "r²SCAN+rVV10", "starting_structure": "a measured one from the Crystallography Open Database"}, "values": {"band_gap_by_LC-ωPBE_in_eV": 5.36}, "notes_on_the_results": {"notes": ["Band gap (LC-ωPBE): 5.36 eV, indirect, from Γ to a point near k = (0.23, 0, −0.01). At their nearest, the two edges' k-points lie 0.22 Å⁻¹ apart. The least direct gap is 5.38 eV, at a point near k = (0.23, 0, −0.01). r²SCAN+rVV10's own gap is 0.94 eV, from a point near k = (0.12, 0, 0.25) to a point near k = (0.25, 0, −0.06), and its least direct gap is 0.96 eV. Here k is in the reciprocal axes of the conventional cell."]}, "run_times": {"this_calculation": ["LC-ωPBE single point (16 atoms, 24 k-points): 2.2 min on 32 vCPUs (AMD EPYC).", "The DFT code, double-range-separated hybrid single point with band energies (16 atoms, 24 k-points, bands at 6 k-points): 2.9 min on 32 vCPUs (AMD EPYC).", "Together these used 2.7 vCPU-hours."]}}